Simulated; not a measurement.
{"property": "formation energy and charge levels of a defect in a 2D semiconductor or insulator", "host": "monolayer WS₂ (2H) under 2% biaxial tension", "formula": "WS2", "defect": "Hf on a site of W", "symbol": "Hf_W", "series": ["Atoms on a site of W, in monolayer WS₂ under 2% biaxial tension, with what is put in changing", "Hf_W in monolayer WS₂, with the biaxial strain changing"], "method": "Plane-wave PAW DFT in our DFT code, on a free-standing monolayer that repeats only in its plane, with no symmetry and no vibrations. r²SCAN+rVV10 made 56 rough relaxations in a cell of 48 sites at one k-point, from different sites, remade bonds, random moves and net spins, and from the lowest neutral shapes among 120 relaxations in a learned potential. The search had no starts from the learned potential PET-MAD. In 3,051 other cases its starts gave a neutral form over 0.1 eV (4% of a typical gap) below the other first starts' in 1.0%, and such a form of another defect in 2.4%. That test covered only neutral states. r²SCAN+rVV10 relaxed the lowest few at each charge in the main cell of 108 sites at Γ, and HSE06, which has no dispersion here, relaxed the lowest few of those, and each charge's shape at the next. r²SCAN+rVV10 also tried HSE06's lowest. rev-vdW-DF2 relaxed only r²SCAN+rVV10's lowest, or failing that HSE06's. Each of these three functionals has its own lattice, which is strained and held. Forces were brought under 0.025 eV/Å. The charges from −2 to +2 were tried. The screened hybrid is a single point on HSE06's structure. It is r²SCAN with a share of exact exchange that follows the sheet's calculated screening, from 6% at short range to 100% at long range. Spin–orbit coupling is only in the values that name it, which are single points with any moment along the normal. Each listed charge's lowest state in the main cell was tested by our DFT code's search for lower electronic states. A charged cell is corrected to a lone defect by our own form of the dielectric-slab correction (after Komsa and others, Phys. Rev. X 4, 031044), with r²SCAN+rVV10's static polarisabilities and the far atoms' potentials.", "lab_check_and_known_error": "This kind missed its lab check for levels, sites and ionisation energies, and passed it for the type of doping. The levels were measured by tunnelling in Mo and W dichalcogenides on substrates, while these sheets are free, and are themselves uncertain by 0.1 to 0.35 eV. With spin–orbit shifts added, HSE06's one-electron levels missed 21 measured depths by 0.30 eV on average (14% of the gap, against a mark of 10%), mostly by being shallower, and ordered 87% of clearly different pairs rightly. Its charge transition levels missed 12 by 0.29 eV (15%), the screened hybrid's by 0.27 (14%), and both ordered only 55% rightly. HSE06 had the measured type of doping in 24 of 26 cases, and the site, shape or spin in 10 of 14, some of them measured on thicker crystals, and two hosts' ionisation energies missed by 3% on average. Before doubtful measurements were set aside those were 25 of 29, 10 of 15 and, for three hosts, 6%. No formation energy was checked against a measurement. In r²SCAN+rVV10, and mostly in Mo and W dichalcogenides, a cell about twice as large moved formation energies and levels by 0.02 eV on average (under 1% of the mean energy or gap), though a shallow carrier's can move by 0.2. In that functional VASP repeated 49 formation energies to 0.02 eV on average (0.7% of their mean size), and 99 levels to under 0.01 eV (0.3% of the gap). In 59 cases from across this kind, a search with three times the starts found an HSE06 state that was over 0.1 eV lower (4% of a typical gap) at 10 of 195 charges, by up to 0.85 eV, though at none in a Mo or W dichalcogenide.", "definitions": "A defect counts as named while its guests stay near their sites and no other atom leaves its own by most of a bond. Other defects of the same atoms, such as swaps, weren't searched in full. Charge transition levels are thermodynamic, between the lowest shapes and spins found at each charge, and include the weakly screened energy of charging a sheet in vacuum. Of the band gaps, only the screened hybrid's and G₀W₀'s have that energy too, so a level just beyond another method's edge (a negative depth) can be inside a free sheet's gap. The screened hybrid's depths can be a few tenths of an eV too large, as its gap is mostly wider than G₀W₀'s and lacks spin–orbit coupling. A substrate or a dielectric would narrow the gap, and make donors and acceptors shallower. A carrier spreads over the cell if its mean weight on the outer half of the atoms is over 60% of that on all. A charge that is only such a carrier isn't counted, and a method that doesn't hold a charge has no value for its levels. A defect that is positive at mid-gap acts as a donor, and one that is negative as an acceptor, while a neutral one may still be a deep trap. There two charges are given where a level lies within 0.1 eV, and a neutral defect's spread carrier counts as given up. The screening length is 2π times the in-plane polarisability. One-electron levels are Kohn–Sham eigenvalues above that method's valence band, aligned by the far atoms with no charge correction. They're among the ten bands on either side of the last filled one, less those that spread over the cell. Without spin or spin–orbit coupling each holds two electrons. HSE06's solid reservoirs have r²SCAN+rVV10's cells, which are scaled to its own minimum unless they hold layers, chains or molecules. In a limit that is rich in one of the host's elements, the monolayer sets the other's, and no further compound is considered. A method in which the monolayer is unstable against its elements has no such limits. Heights count from the bent sheet, and nearest atoms are in Å from the defect's middle, with z along the normal. Moments are Hirshfeld's. A small v is a vacancy.", "notes": ["Hf_W(0) has opposed moments in HSE06, which favours them, so it may be a broken-symmetry stand-in for the true spin state. Its largest moment is 0.1 μB there, and 0.0 in r²SCAN+rVV10.", "In HSE06 the level to the charge +2 lies well inside the valence band, and isn't listed.", "At the charge +1, r²SCAN+rVV10's lowest state spreads a carrier over the cell, and the one that would count has an excited spin, higher than HSE06's, so that method's values and those of the runs that start from it are left out.", "In the screened hybrid the charge +1 is stable over less than 0.15 eV, which is within the method's error.", "In HSE06 the charge -2 is stable over less than 0.15 eV, which is within the method's error."], "host_values": {"lattice_constants_Å": {"HSE06": [3.222], "r²SCAN+rVV10": [3.233], "rev-vdW-DF2": [3.237]}, "bonds_in_HSE06_Å": {"W–S": [2.41]}, "band_gap_eV": {"HSE06": 1.87, "screened hybrid": 2.42, "r²SCAN+rVV10": 1.47, "rev-vdW-DF2": 1.45, "r²SCAN+rVV10 with spin–orbit coupling": 1.43}, "valence_band_from_the_vacuum_eV": {"HSE06": -6.02, "screened hybrid": -6.32, "r²SCAN+rVV10": -5.82, "rev-vdW-DF2": -5.87, "r²SCAN+rVV10 with spin–orbit coupling": -5.79}, "static_screening_length_in_r²SCAN+rVV10_Å": 39.2, "formation_energy_eV_per_formula_unit": {"HSE06": -2.7, "r²SCAN+rVV10": -2.51, "rev-vdW-DF2": -2.45}}, "formation_energy_when_neutral_eV": {"from hcp Hf and bcc W": {"HSE06": -0.93, "r²SCAN+rVV10": -1.26, "rev-vdW-DF2": -0.97}, "on the two limits": "They are lower bounds, since a guest's own compounds with the host's elements may form first, which can raise them by several eV.", "W-rich, with Hf from hcp Hf": {"HSE06": -0.93, "r²SCAN+rVV10": -1.26, "rev-vdW-DF2": -0.97}, "S-rich, with Hf from hcp Hf": {"HSE06": -3.63, "r²SCAN+rVV10": -3.77, "rev-vdW-DF2": -3.43}}, "charge_with_the_Fermi_level_at_mid_gap": {"HSE06": "-1", "screened hybrid": "-1"}, "charges_stable_within_the_gap": {"HSE06": [0, -1, -2], "screened hybrid": [1, 0, -1, -2]}, "charge_transition_levels": [{"transition": "(+1/0)", "from_the_vacuum_eV": {"HSE06": -6.27, "screened hybrid": -6.28}, "above_the_valence_band_eV": {"HSE06": -0.25, "screened hybrid": 0.04}, "below_the_conduction_band_eV": {"HSE06": 2.12, "screened hybrid": 2.38}}, {"transition": "(0/-1)", "from_the_vacuum_eV": {"HSE06": -5.26, "screened hybrid": -5.26, "r²SCAN+rVV10": -5.18, "rev-vdW-DF2": -5.22, "r²SCAN+rVV10 with spin–orbit coupling": -5.16}, "above_the_valence_band_eV": {"HSE06": 0.77, "screened hybrid": 1.06, "r²SCAN+rVV10": 0.64, "rev-vdW-DF2": 0.65, "r²SCAN+rVV10 with spin–orbit coupling": 0.63}, "below_the_conduction_band_eV": {"HSE06": 1.11, "screened hybrid": 1.36, "r²SCAN+rVV10": 0.83, "rev-vdW-DF2": 0.8, "r²SCAN+rVV10 with spin–orbit coupling": 0.8}}, {"transition": "(-1/-2)", "from_the_vacuum_eV": {"HSE06": -4.22, "screened hybrid": -4.22, "r²SCAN+rVV10": -4.17, "rev-vdW-DF2": -4.23, "r²SCAN+rVV10 with spin–orbit coupling": -4.16}, "above_the_valence_band_eV": {"HSE06": 1.8, "screened hybrid": 2.1, "r²SCAN+rVV10": 1.65, "rev-vdW-DF2": 1.63, "r²SCAN+rVV10 with spin–orbit coupling": 1.63}, "below_the_conduction_band_eV": {"HSE06": 0.07, "screened hybrid": 0.32, "r²SCAN+rVV10": -0.18, "rev-vdW-DF2": -0.18, "r²SCAN+rVV10 with spin–orbit coupling": -0.21}}], "agreement_of_the_methods": "HSE06, r²SCAN+rVV10 and rev-vdW-DF2 agree on the sign of the formation energy from the elements, and span 0.33 eV, or 26% of the largest. HSE06 and screened hybrid agree on its charge at mid-gap. From the vacuum, the 2 functionals' (+1/0) levels span 0.01 eV, or 1% of HSE06's gap. From the vacuum, the 4 functionals' (0/-1) levels span 0.08 eV, or 4% of HSE06's gap. From the vacuum, the 4 functionals' (-1/-2) levels span 0.06 eV, or 3% of HSE06's gap.", "states": [{"charge": 1, "method": "HSE06", "net_spin_μB": 1, "structure": "One Hf lies on a site of W, with 6 S at 2.52 Å and 6 W at 3.31 (×4) and 3.32 (×2) Å.", "largest_moments_μB": ["W 0.26", "W 0.26", "W 0.22", "W 0.22", "W -0.21", "W -0.21", "Hf 0.10"], "Bader_charges_e": ["Hf +2.04"], "one_electron_levels_in_the_gap_eV": {"HSE06": ["0.45: up, empty, 52% on W, 38% on S, 10% on Hf", "0.27: down, empty, 61% on W, 31% on S, 8% on Hf", "0.62: down, empty, 51% on W, 38% on S, 11% on Hf"]}, "charge_correction_eV": 0.73, "nearest_atoms": ["Hf 0.00 0.00 0.00", "S -1.73 -1.00 -1.54", "S 1.73 -1.00 1.54", "S 1.72 -1.00 -1.54", "S 0.00 2.00 -1.54", "S 0.00 2.00 1.54", "S -1.73 -1.00 1.55", "W -1.63 2.87 0.00", "W -3.31 -0.03 0.01", "W 1.61 2.89 0.00", "W -1.70 -2.84 0.00", "W 3.32 -0.04 0.00", "W 1.69 -2.86 0.00"], "next_states_found": [{"higher_by_eV": {"HSE06": 0.1}, "net_spin_μB": 3, "structure": "One Hf lies on a site of W, with 6 S at 2.52 Å and 6 W at 3.32 Å."}]}, {"charge": 0, "method": "HSE06", "net_spin_μB": 0, "structure": "One Hf lies on a site of W, with 6 S at 2.52 Å and 6 W at 3.30 (×5) and 3.31 Å.", "largest_moments_μB": ["W 0.15", "W -0.14", "W 0.10", "W -0.09", "W -0.05"], "Bader_charges_e": ["Hf +2.02"], "one_electron_levels_in_the_gap_eV": {"HSE06": ["0.55: up, empty, 51% on W, 39% on S, 10% on Hf", "0.55: down, empty, 51% on W, 39% on S, 10% on Hf"], "r²SCAN+rVV10 with spin–orbit coupling": ["0.26 (×2): empty"]}, "nearest_atoms": ["Hf 0.00 0.00 0.00", "S 0.00 2.01 1.54", "S 0.00 2.01 -1.54", "S -1.73 -0.99 1.54", "S -1.73 -0.99 -1.54", "S 1.73 -0.99 1.54", "S 1.73 -0.99 -1.54", "W -1.66 -2.83 0.00", "W 1.67 -2.83 0.00", "W -1.62 2.88 0.00", "W -3.30 -0.02 0.00", "W 3.30 -0.02 0.00", "W 1.62 2.88 0.00"], "next_states_found": [{"higher_by_eV": {"HSE06": 0.13}, "net_spin_μB": 2, "structure": "One Hf lies on a site of W, with 6 S at 2.52 Å and 6 W at 3.25 (×2), 3.30 (×2) and 3.34 (×2) Å."}]}, {"charge": -1, "method": "HSE06", "net_spin_μB": 1, "structure": "One Hf lies on a site of W, with 6 S at 2.52 Å and 6 W at 3.28 Å.", "largest_moments_μB": ["Hf 0.11", "W 0.11", "W 0.11", "W 0.10", "W 0.10", "W 0.10", "W 0.10"], "Bader_charges_e": ["Hf +2.00"], "one_electron_levels_in_the_gap_eV": {"HSE06": ["0.27: up, filled, 51% on W, 40% on S, 9% on Hf", "0.12 (×2): down, filled, 62% on W, 31% on S, 7% on Hf", "0.81: down, empty, 50% on W, 40% on S, 10% on Hf"], "r²SCAN+rVV10 with spin–orbit coupling": ["0.21: filled", "0.26: filled", "0.49: empty"]}, "charge_correction_eV": 0.76, "nearest_atoms": ["Hf 0.00 0.00 0.00", "S 1.72 -0.99 1.55", "S 1.72 -0.99 -1.55", "S -1.72 -0.99 1.55", "S 0.00 1.99 1.55", "S 0.00 1.99 -1.55", "S -1.72 -0.99 -1.55", "W 1.66 -2.84 0.00", "W 3.28 -0.02 0.00", "W 1.62 2.85 0.00", "W -1.66 -2.83 0.00", "W -1.63 2.86 0.00", "W -3.29 -0.02 0.00"]}, {"charge": -2, "method": "HSE06", "net_spin_μB": 0, "structure": "One Hf lies on a site of W, with 6 S at 2.51 Å and 6 W at 3.27 Å.", "Bader_charges_e": ["Hf +1.98"], "one_electron_levels_in_the_gap_eV": {"HSE06": ["0.16 (×2): filled, 62% on W, 32% on S, 6% on Hf", "0.54: filled, 50% on W, 40% on S, 10% on Hf"], "r²SCAN+rVV10 with spin–orbit coupling": ["0.30 (×2): filled", "0.52 (×2): filled"]}, "charge_correction_eV": 3.06, "nearest_atoms": ["Hf 0.00 0.00 0.00", "S 0.00 1.96 -1.57", "S -1.70 -0.98 -1.57", "S 1.70 -0.98 -1.57", "S 0.00 1.97 1.57", "S 1.70 -0.98 1.57", "S -1.70 -0.98 1.57", "W 1.64 -2.83 0.00", "W 1.63 2.84 0.00", "W -1.63 2.84 0.00", "W 3.27 -0.01 0.00", "W -3.27 -0.01 0.00", "W -1.64 -2.83 0.00"]}], "run_times": ["r²SCAN+rVV10 single point in our DFT code (48 atoms): 14 s on 4 vCPUs (AMD EPYC).", "r²SCAN+rVV10 rough relaxations of the search, up to eight in turn, in our DFT code, 14 runs (48 atoms): 50 to 1,284 s each on 4 vCPUs (AMD EPYC 9755).", "relaxations with a learned potential, and not DFT (48 atoms): 2 s on one shared H100.", "r²SCAN+rVV10 single point in our DFT code, 6 runs (108 atoms): 24 to 123 s each on 16 vCPUs (AMD EPYC, AMD EPYC 9755, Intel Xeon 6975P-C, Intel Xeon Platinum 8488C).", "r²SCAN+rVV10 relaxation in our DFT code, 7 runs (108 atoms): 78 to 322 s each on 16 vCPUs (AMD EPYC 9755, Intel Xeon 6975P-C).", "HSE06 single point in our DFT code (108 atoms): 12 s on one H200.", "HSE06 relaxation in our DFT code, 9 runs (108 atoms): 11 to 26 s each on one H100.", "HSE06 search for a lower electronic state in our DFT code, 5 runs (108 atoms): 32 to 153 s each on one H100.", "screened hybrid single point in our DFT code (108 atoms): 218 s on 32 vCPUs (AMD EPYC).", "screened hybrid single point with a search for a lower electronic state in our DFT code, 5 runs (108 atoms): 35 to 112 s each on one H100.", "rev-vdW-DF2 single point in our DFT code (108 atoms): 20 s on 16 vCPUs (AMD EPYC).", "rev-vdW-DF2 relaxation with a search for a lower electronic state in our DFT code, 5 runs (108 atoms): 63 to 227 s each on 16 vCPUs (AMD EPYC 9755, Intel Xeon 6975P-C).", "r²SCAN+rVV10 search for a lower electronic state in our DFT code, 4 runs (108 atoms): 294 to 446 s each on 16 vCPUs (AMD EPYC 9755).", "r²SCAN+rVV10 spin–orbit single point in our DFT code (108 atoms): 127 s on 32 vCPUs (Intel Xeon).", "r²SCAN+rVV10 spin–orbit single point with a search for a lower electronic state in our DFT code, 4 runs (108 atoms): 18 to 35 s each on one H100."]}